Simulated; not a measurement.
{"formula": "Zn2V2O7", "space_group": "C2/c", "property": "vacancy", "of": {"defect": "V vacancy", "charge": 0}, "method": {"name": "r²SCAN supercell, relaxed in a fixed cell", "program": "dft", "known_error": "In 25 pure metals the vacancy's energy was 0.3 eV from the measured one on average and up to 1.1 eV off, and five vacancies other than O's in compounds with a gap were 0.2 to 1.1 eV too low; no alloy or metallic compound was checked, and of magnetic compounds only two oxides, whose O vacancies were 0.3 and 0.9 eV too high."}, "notes": ["It is in a supercell of 88 atoms that repeats every 10.1 Å.", "In the compound the chemical potential of V is at most its element's, and wherever it is lower, the vacancy costs less by as much.", "Only the neutral defect was calculated, though in a crystal with a gap a charged one may cost less.", "The remaining notes are on the crystal's structure and ground state.", "In our tests on thirteen oxides of pentavalent V, the gap in r²SCAN was from 13% narrower than the measured one to 30% wider, and more often wider."], "values": {"formation_energy_with_its_atom_put_in_its_element_eV": 12.1, "the_same_with_no_atom_moved_eV": 16.85, "element_as": "bcc V (space group Im-3m)", "change_of_net_moment_muB": 1.0}, "structure": {"cell": {"a": 7.47, "b": 8.262, "c": 10.1, "beta": 111.62}, "sites": [["Zn", "8f", 0.1773, 0.0744, 0.4791], ["V", "8f", 0.2436, 0.255, 0.7936], ["O", "4e", 0, 0.6879, 0.25], ["O", "8f", 0.1108, 0.096, 0.105], ["O", "8f", 0.2156, 0.2703, 0.3618], ["O", "8f", 0.2169, 0.4163, 0.1143]], "relaxed_in": "r²SCAN", "starting_structure": "a calculated one from the Materials Project"}, "ground_state": {"method": "r²SCAN", "program": "dft", "energy_above_hull_meV_per_atom": 0, "magnetic_order": "none"}, "notes_on_the_results": {"notes": ["Relaxing moves the nearest atoms: 4 O by between 1.04 Å inwards and 0.25 Å outwards. That counts only the distance from the site, and the whole move is up to 1.75 Å. The distances that shorten by 0.4 Å or more, to under 3.6 Å, are 2 O–O from 2.77 to 1.35 Å, 1 O–Zn from 3.94 to 3.05 Å, 1 O–Zn from 4.74 to 3.08 Å, 1 O–Zn from 3.63 to 3.13 Å, 1 O–Zn from 3.89 to 3.18 Å, 1 O–O from 2.81 to 2.23 Å and 6 more, which may include new bonds.", "The crystal's gap in r²SCAN is 2.80 eV, and the vacancy leaves 2.0 electrons in it, about 0.3 eV above the valence band, and 1.0 empty states in it, about 1.9 eV above the valence band. Further filled levels lie up to about 0.3 eV above the valence band.", "A learned potential (PET-OMat) gave DFT its first guess. It also pushed the atoms around this vacancy to look for other minima, and the lowest that it reached in that way led DFT to a higher form. From the undistorted crystal, DFT reached the same energy. Six further starting structures for DFT had a new bond or two between the vacancy's anions. Those gave no clearly lower form. Also relaxed: the same site from a pushed guess, 0.14 eV higher (its largest move is O's 1.93 Å, its shortest new contact is O–O at 1.30 Å and its highest filled level lies about 0.5 eV above the valence band); the same site from a starting structure with bonded anions, 1.08 eV higher (its largest move is O's 1.41 Å, its shortest new contact is O–O at 1.32 Å and its highest filled level lies about 1.6 eV above the valence band); the same site from a starting structure with bonded anions, 1.27 eV higher (its largest move is O's 1.13 Å, its shortest new contact is O–O at 1.32 Å and its highest filled level lies about 1.5 eV above the valence band); the same site from a starting structure with bonded anions, 1.31 eV higher."]}, "run_times": {"this_property": ["The learned potential PET-OMat, relaxations of a supercell with a vacancy (87 atoms, 1 defect position): 4.6 min on 16 vCPUs (Intel Xeon).", "r²SCAN relaxation in a fixed cell, 19 runs (9 k-points): from 76 s (88 atoms, 6 steps) to 3.2 min (87 atoms, spin-polarised, 8 steps) on 16 vCPUs (AMD EPYC), summing to 45 min.", "r²SCAN single point, 21 runs (87 atoms, spin-polarised): from 59 s to 1.9 min (both of those: 9 k-points) on 16 vCPUs (AMD EPYC), summing to 27 min.", "r²SCAN single point, 2 runs (22 atoms): 13 s (36 k-points) and 15 s (48 k-points) on 4 vCPUs (AMD EPYC).", "Together these used 20 vCPU-hours.", "Its runs, timed or not, include those on the perfect crystal, but not any shared ones behind its element's energy."]}}